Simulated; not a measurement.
{"title": "Sn dissolved in CsCl-type RuSi", "series": ["Guests in CsCl-type RuSi, between the sites", "Guests in CsCl-type RuSi, on the Ru site", "Guests in CsCl-type RuSi, on the Si site", "Sn in silicides, between the sites", "Sn in silicides, on a metal's site", "Sn in silicides, on a non-metal's site"], "method": "Plane-wave PAW DFT in our DFT code, in a neutral periodic cell of the ideal crystal, of fixed size, at 0 K, with no zero-point energy or spin–orbit coupling. The learned potential PET-OMat-S 1.0 proposed starting structures, and gives none of the values. r²SCAN relaxed them with quicker settings: a 2×2×2 k-mesh, a smearing of 0.2 eV, coarser grids, larger cores for a host's late metals, and plane waves that fade out around 390 eV. r²SCAN's energies are single points at those structures, on a 6×6×6 mesh (interpolated from a coarser one) with that cutoff at 450 eV and a search for lower electronic and magnetic states, and are extrapolated from a smearing of 0.1 eV to none. PBEsol, RPBE and optB86b-vdW gave single points on the coarse mesh, with spin only where r²SCAN has moments and with those structures stretched to each one's own lattice, and take r²SCAN's correction for the mesh.", "definitions": "A solution energy is that of putting one guest atom in the crystal, and is positive where that costs energy. The guest comes from white (β) Sn. A removed host atom goes to a reservoir at either of two limits. Each is where the host meets that pure element (hexagonal close-packed Ru; diamond-cubic Si) or, if that comes first, where the other element's vacancies cost nothing. Each method has its own limits, which are named as in r²SCAN. These are outer bounds, which ignore antisites, the host's other compounds and any that the guest would form. A relaxation volume is by how much the defect would swell a free crystal, from the cell's pressure. The strain energy is roughly what that swelling would take off the solution energy, and hasn't been taken off. A route's highest saddle includes the making of any vacancy, and so is its activation energy in equilibrium, along its easiest direction. Routes and sites that aren't listed aren't compared, and may be lower.", "known_errors": "These solution energies haven't been checked against measurements. Interstitials' barriers in compounds haven't been checked against measurements. In compounds, activation energies were on average 51% off the measured ones, and 9 of 10 were too high. That misses our mark for the values. In tests, a final mesh 1.6 times as dense moved 9 solution energies by 0.03 eV on average (0.9% of their size, and 0.06 eV at most). Cells of twice the size moved 15 solution energies by 0.05 eV on average (1.4% of their size, and 0.19 eV at most). VASP in our DFT code's place moved 9 solution energies by 0.01 eV on average (0.3% of their size, and 0.03 eV at most).", "doubts": ["Some of these results are doubtful; see the notes after them."], "host": {"name": "CsCl-type RuSi", "structure": "CsCl type", "space_group": "Pm-3m (221)", "r²SCAN lattice constants, Å": [2.914, 2.914, 2.914], "r²SCAN bulk modulus, GPa": 279, "supercell": "108 sites, at least 12.36 Å from their images", "formation energy, eV per atom": {"r²SCAN": -0.65, "PBEsol": -0.71, "RPBE": -0.6, "optB86b-vdW": -0.59}, "r²SCAN mean Bader charges, e": {"Ru": -0.78, "Si": 0.78}, "r²SCAN chemical potentials, in eV from the pure elements'": {"Si-rich": {"Ru": -1.3, "Si": 0.0}}}, "sites": {"on the Ru site": {"solution energy, eV": {"against pure Ru": {"r²SCAN": 6.35, "PBEsol": 5.83, "RPBE": 5.71, "optB86b-vdW": 5.77}, "Ru-rich (where Si vacancies cost nothing)": {"r²SCAN": 5.32, "PBEsol": 5.32, "RPBE": 4.98, "optB86b-vdW": 5.2}, "Si-rich": {"r²SCAN": 5.05, "PBEsol": 4.4, "RPBE": 4.51, "optB86b-vdW": 4.6}}, "agreement": "r²SCAN, PBEsol, RPBE and optB86b-vdW put its value against pure Ru from 5.71 to 6.35 eV, a spread of 10% of r²SCAN's value.", "in r²SCAN": {"guest's nearest atoms' distances, Å": {"Si": [2.68, 2.68, 2.68, 2.68, 2.68, 2.68, 2.68, 2.68], "Ru": [2.9, 2.9, 2.9, 2.9, 2.91, 2.91]}, "guest's Bader charge, e": 0.48, "guest's Bader volume, Å³": 14.6, "guest's moment, μB": 0.0, "relaxation volume, Å³": 12.3, "those distances in the perfect crystal, Å": {"Si": [2.52, 2.52, 2.52, 2.52, 2.52, 2.52, 2.52, 2.52], "Ru": [2.91, 2.91, 2.91, 2.91, 2.91, 2.91]}, "guest's distance from the site, Å": 0.0, "largest move of a host atom, Å": 0.16, "strain energy of the fixed cell, eV": 0.1, "atoms around the guest (x y z from it, Å)": "Si -1.55 -1.55 -1.55; Si -1.55 -1.55 1.54; Si 1.55 -1.55 1.54; Si 1.55 1.55 1.54; Si 1.55 -1.55 -1.55; Si -1.55 1.55 1.54; Si -1.55 1.55 -1.54; Si 1.55 1.55 -1.54; Ru -2.90 0.00 0.00; Ru 0.00 0.00 2.90; Ru 0.00 0.00 -2.90; Ru 0.00 -2.90 0.00; Ru 2.91 0.00 0.00; Ru 0.00 2.91 0.00"}}, "on the Si site": {"solution energy, eV": {"against pure Si": {"r²SCAN": 2.22, "PBEsol": 2.37, "RPBE": 2.24, "optB86b-vdW": 2.18}, "Ru-rich (where Si vacancies cost nothing)": {"r²SCAN": 1.95, "PBEsol": 1.45, "RPBE": 1.77, "optB86b-vdW": 1.57}, "Si-rich": {"r²SCAN": 2.22, "PBEsol": 2.37, "RPBE": 2.24, "optB86b-vdW": 2.18}}, "agreement": "r²SCAN, PBEsol, RPBE and optB86b-vdW put its value against pure Si from 2.18 to 2.37 eV, a spread of 9% of r²SCAN's value.", "in r²SCAN": {"guest's nearest atoms' distances, Å": {"Ru": [2.61, 2.61, 2.61, 2.61, 2.61, 2.61, 2.61, 2.61], "Si": [2.96, 2.96, 2.96, 2.96, 2.96, 2.96]}, "guest's Bader charge, e": 0.87, "guest's Bader volume, Å³": 12.5, "guest's moment, μB": 0.0, "relaxation volume, Å³": 8.8, "those distances in the perfect crystal, Å": {"Ru": [2.52, 2.52, 2.52, 2.52, 2.52, 2.52, 2.52, 2.52], "Si": [2.91, 2.91, 2.91, 2.91, 2.91, 2.91]}, "guest's distance from the site, Å": 0.0, "largest move of a host atom, Å": 0.08, "strain energy of the fixed cell, eV": 0.05, "atoms around the guest (x y z from it, Å)": "Ru -1.50 1.51 1.50; Ru 1.50 1.50 1.50; Ru 1.51 1.50 -1.50; Ru -1.51 -1.50 1.50; Ru 1.50 -1.51 1.50; Ru -1.51 -1.50 -1.51; Ru 1.50 -1.51 -1.50; Ru -1.50 1.51 -1.50; Si 0.00 0.00 2.96; Si -2.96 0.00 0.00; Si 0.00 -2.96 0.00; Si 2.96 0.00 0.00; Si 0.00 2.96 0.00; Si 0.00 0.00 -2.96"}}, "added, as an interstitial": {"solution energy, eV": {"r²SCAN": 8.49, "PBEsol": 8.33, "RPBE": 7.82, "optB86b-vdW": 7.88}, "agreement": "r²SCAN, PBEsol, RPBE and optB86b-vdW put it from 7.82 to 8.49 eV, a spread of 8% of r²SCAN's value.", "in r²SCAN": {"form": "The guest is on a site of Si, 0.13 Å from its centre. An atom of Si (2.8 Å from the guest) lies off the sites, 2.12 Å from an atom of Si.", "guest's nearest atoms' distances, Å": {"Ru": [2.64, 2.64, 2.64, 2.64, 2.67, 2.67, 2.68, 2.68], "Si": [2.77, 2.82, 3.01, 3.01, 3.03, 3.04, 3.04]}, "guest's moment, μB": 0.0, "relaxation volume, Å³": 33.0, "atoms around the guest (x y z from it, Å)": "Ru 1.60 -1.56 1.40; Ru 1.60 1.56 1.40; Ru -1.42 -1.53 -1.62; Ru -1.42 1.53 -1.62; Ru 1.56 -1.50 -1.57; Ru 1.56 1.50 -1.57; Ru -1.40 1.90 1.26; Ru -1.40 -1.90 1.26; Si -1.40 0.00 2.39; Si -2.82 0.00 -0.04; Si 0.05 0.00 -3.01; Si 0.67 0.00 2.94; Si 3.03 0.00 -0.10; Si 0.12 -3.03 -0.14; Si 0.12 3.03 -0.14", "strain energy of the fixed cell, eV": 0.71}}}, "compared": {"Ru-rich (where Si vacancies cost nothing)": {"lowest of these sites": {"r²SCAN": "Si site", "PBEsol": "Si site", "RPBE": "Si site", "optB86b-vdW": "Si site"}, "each route's highest saddle over the guest on its lowest site, or in a pair with a vacancy where that lies lower, eV": {"as an interstitial": {"r²SCAN": 10.06, "PBEsol": 10.18, "RPBE": 9.2, "optB86b-vdW": 9.44}, "by Ru vacancies": {"r²SCAN": 7.41, "PBEsol": 8.67, "RPBE": 7.21, "optB86b-vdW": 7.93}, "by Si vacancies": {"r²SCAN": 2.71, "PBEsol": 2.58, "RPBE": 2.34, "optB86b-vdW": 2.39}}, "such a pair's depth under the lowest site, with its vacancy paid for and with no clusters, eV": {"on Si sites": {"r²SCAN": 0.34, "PBEsol": 0.35, "RPBE": 0.35, "optB86b-vdW": 0.35}}, "lowest of these routes": {"r²SCAN": "by Si vacancies", "PBEsol": "by Si vacancies", "RPBE": "by Si vacancies", "optB86b-vdW": "by Si vacancies"}}, "Si-rich": {"lowest of these sites": {"r²SCAN": "Si site", "PBEsol": "Si site", "RPBE": "Si site", "optB86b-vdW": "Si site"}, "each route's highest saddle over the guest on its lowest site, or in a pair with a vacancy where that lies lower, eV": {"as an interstitial": {"r²SCAN": 9.52, "PBEsol": 8.91, "RPBE": 8.38, "optB86b-vdW": 8.48}, "by Ru vacancies": {"r²SCAN": 6.33, "PBEsol": 5.56, "RPBE": 5.45, "optB86b-vdW": 5.77}, "by Si vacancies": {"r²SCAN": 2.71, "PBEsol": 3.15, "RPBE": 2.46, "optB86b-vdW": 2.64}}, "such a pair's depth under the lowest site, with its vacancy paid for and with no clusters, eV": {"on Si sites": {"r²SCAN": 0.07, "PBEsol": -0.57, "RPBE": -0.12, "optB86b-vdW": -0.25}}, "lowest of these routes": {"r²SCAN": "by Si vacancies", "PBEsol": "by Si vacancies", "RPBE": "by Si vacancies", "optB86b-vdW": "by Si vacancies"}}}, "notes_on_the_results": {"doubts": ["In r²SCAN the guest and a vacancy on the Ru sites still attract by 0.59 eV when 5.05 Å apart. If that comes from the cell's size, that site's solution, binding and activation energies are off by up to as much.", "The route by Ru vacancies has doubts, which its own record lists."]}, "run_times": ["r²SCAN relaxation of the perfect supercell, in our DFT code (108 atoms): 90 s on 16 vCPUs (Intel Xeon).", "r²SCAN single points at the full cutoff, on the fine mesh with a search for lower electronic states, and on the coarse mesh, in our DFT code, 6 runs (108 to 109 atoms): 38 to 49 s each on one H100.", "single points in PBEsol, RPBE, optB86b-vdW, in our DFT code, 4 runs (108 to 109 atoms): 10 to 19 s each on one H100.", "relaxations of a reference crystal or molecule in each functional, in our DFT code, 8 runs (2 to 8 atoms): 6 to 54 s each on 8 vCPUs (AMD EPYC).", "a search for single sites' forms with the learned potential PET-OMat-S 1.0, which only proposes structures, 2 runs (108 atoms): 48 to 66 s each on 4 vCPUs (AMD EPYC).", "r²SCAN relaxations of one site, in our DFT code, 2 runs (108 atoms): 46 to 50 s each on 8 vCPUs (AMD EPYC 9755, Intel Xeon 6975P-C).", "a search for forms and paths with the learned potential PET-OMat-S 1.0, which only proposes structures, 2 runs (109 atoms): 2,957 to 4,507 s each on 8 vCPUs (AMD EPYC).", "a stretch of the search for the lowest path, which is many r²SCAN relaxations and elastic bands, in our DFT code (109 atoms): 828 s on one H100."]}